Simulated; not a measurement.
{"series": "adsorption of a growth species, as the face changes (reaction: GaH(g) → GaH*; crystal: InN; cover: none)", "what_changes": "the face", "about": "These values are gathered from the members' own records, and the series may have further members that aren't given here. A pair of members is compared in the methods that have both. The methods disagree on it if two put it in opposite orders, each by more than any stated margin, and it's otherwise too close to tell if one is within that margin. Signs are counted likewise. A percentage is null where the mean size is within the margin. Agreement between methods doesn't show that they're right.", "quantities": [{"quantity": "the adsorption energy, in eV", "methods_and_checks": ["Plane-wave PAW DFT on slabs in the DFT code, with no zero-point terms. A learned potential proposed the structures, r²SCAN+rVV10 converged them, and any other method is a single point on those. This sort of step hasn't been checked against measurements. Where 17 of our saddles' energies from the gas were set against experiments, mostly for small molecules on silicon and metals, r²SCAN+rVV10 was off by 0.38 eV on average (70% of their mean size), and too low in 16. On the same structures the error was 0.30 eV (55%) in rev-vdW-DF2, 0.28 eV (51%) in RPBE. RPBE has no dispersion term, so can put a state that dispersion binds, as it does a large adsorbed molecule, far too high. The methods' agreement is therefore also counted without it."], "members": [{"member": "(000-1)-2×2 with metal adatoms", "note": "Its own record lists a doubt. It opens a bond of the surface's as it binds.", "r²SCAN+rVV10": -4.16, "HSE06-D3(BJ)": -4.3, "rev-vdW-DF2": -3.67, "RPBE": -3.25}, {"member": "(0001)-2×2 with metal adatoms", "r²SCAN+rVV10": -2.8, "HSE06-D3(BJ)": -2.81, "rev-vdW-DF2": -2.39, "RPBE": -1.99}, {"member": "(10-10)", "r²SCAN+rVV10": -3.05, "HSE06-D3(BJ)": -3.0, "rev-vdW-DF2": -2.62, "RPBE": -2.22}, {"member": "(11-20)", "r²SCAN+rVV10": -3.05, "HSE06-D3(BJ)": -2.95, "rev-vdW-DF2": -2.62, "RPBE": -2.04, "ωB97M-V": -2.72}], "agreement": {"margin": 0.03, "all methods but RPBE": {"on_each_member's_sign": {"agree": 4, "disagree": 0}, "on_each_pair's_order": {"agree": 5, "disagree": 0, "too_close_to_tell": 1}}, "all methods": {"on_each_member's_sign": {"agree": 4, "disagree": 0}, "on_each_pair's_order": {"agree": 5, "disagree": 0, "too_close_to_tell": 1}}, "HSE06-D3(BJ) against r²SCAN+rVV10": {"on_each_member's_sign": {"agree": 4, "disagree": 0}, "on_each_pair's_order": {"agree": 5, "disagree": 0, "too_close_to_tell": 1}, "mean_difference": 0.0, "mean_absolute_difference_as_percent_of_the_mean_size": 2.3, "mean_absolute_difference_in_changes_between_members_as_percent_of_their_mean_size": 19.1}, "rev-vdW-DF2 against r²SCAN+rVV10": {"on_each_member's_sign": {"agree": 4, "disagree": 0}, "on_each_pair's_order": {"agree": 5, "disagree": 0, "too_close_to_tell": 1}, "mean_difference": 0.44, "mean_absolute_difference_as_percent_of_the_mean_size": 13.5, "mean_absolute_difference_in_changes_between_members_as_percent_of_their_mean_size": 5.9}, "RPBE against r²SCAN+rVV10": {"on_each_member's_sign": {"agree": 4, "disagree": 0}, "on_each_pair's_order": {"agree": 5, "disagree": 0, "too_close_to_tell": 1}, "mean_difference": 0.89, "mean_absolute_difference_as_percent_of_the_mean_size": 27.3, "mean_absolute_difference_in_changes_between_members_as_percent_of_their_mean_size": 16.7}}}]}